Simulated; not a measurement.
{"formula": "La2NiGa3", "space_group": "Cm", "property": "plasma frequency and Fermi velocity", "method": {"name": "r²SCAN", "program": "The DFT code and BoltzTraP2 26.3.1", "known_error": "In our tests on 28 metals, its plasma frequencies missed the measured ones by 13% in the median and were mostly too high, most of all in the magnets Fe and FeSn, at 1.7 and 2.6 times the measured."}, "notes": ["BoltzTraP2 interpolated the bands from 1214 irreducible k-points. The sums over the Fermi surface are at 300 K, without spin–orbit coupling. The plasma frequency is Drude's, unscreened. All electrons are taken to have one mean free path λ, which isn't calculated. Correlations that make electrons heavier are left out."], "values": {"plasma_frequency_eV": 2.93, "rms_fermi_velocity_1e5_m_per_s": 3.22, "resistivity_times_mean_free_path_1e-16_ohm_m2": 19.7, "lowest_plasma_frequency_eV": 2.77, "highest_plasma_frequency_eV": 3.16, "resistivity_times_mean_free_path_along_best_axis_1e-16_ohm_m2": 17.0, "resistivity_times_mean_free_path_along_worst_axis_1e-16_ohm_m2": 23.1}, "structure": {"cell": {"a": 10.493, "b": 4.558, "c": 7.404, "beta": 133.39}, "sites": [["La", "2a", 0, 0, 0], ["La", "2a", 0.4973, 0, 0.5937], ["Ni", "2a", 0.1746, 0, 0.553], ["Ga", "2a", 0.2963, 0, 0.9832], ["Ga", "2a", 0.6818, 0, 0.4027], ["Ga", "2a", 0.8194, 0, 0.2023]], "relaxed_in": "r²SCAN", "starting_structure": "a calculated one from the Alexandria database"}, "ground_state": {"method": "r²SCAN", "program": "dft", "energy_above_hull_meV_per_atom": 86, "magnetic_order": "none"}, "notes_on_the_results": {"notes": ["The plasma frequency is 3.16 eV at 12° from the normal to the ab plane, 2.87 along b and 2.77 at 12° from a, with a root mean square of 2.93. On their own k-mesh, these sums have 0.68 states per eV and atom at the Fermi level.", "The resistivity times λ is 17.0 × 10⁻¹⁶ Ω m² at 11° from the normal to the ab plane, 19.9 along b and 23.1 at 11° from a, with a harmonic mean of 19.7."]}, "run_times": {"this_property": ["r²SCAN single point with band energies (6 atoms, 360 k-points, bands at 163 k-points): 30 s on 4 vCPUs (AMD EPYC).", "r²SCAN single point with band energies, 4 runs (6 atoms, 360 k-points): from 12 s (bands at 440 k-points) to 17 s (bands at 1,214 k-points) on 16 vCPUs (AMD EPYC), summing to 60 s.", "BoltzTraP2, band interpolation and Boltzmann transport, 3 runs (6 atoms, 4 bands): from 2 s (163 irreducible k-points) to 6 s (1,214 irreducible k-points) on 4 vCPUs (AMD EPYC), summing to 11 s.", "Together these used 19 vCPU-minutes."]}}